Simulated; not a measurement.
{"formula": "BeP2O6", "space_group": "C222_1", "property": "band gap", "method": {"name": "HSE06, without phonons or spin–orbit coupling, but for the values that name the coupling", "program": "dft"}, "notes": ["Coordinates of k are in the reciprocal axes of the conventional cell.", "The remaining notes are on the crystal's structure and ground state.", "A real form can lie above another if it is made at high pressure or temperature. DFT can also misrank two forms, as r²SCAN puts rutile above anatase, and hcp Co above bcc."], "structure": {"cell": {"a": 10.16, "b": 9.907, "c": 9.063}, "sites": [["Be", "8c", 0.0948, 0.2391, 0.0432], ["P", "4a", 0.9123, 0, 0], ["P", "4b", 0, 0.4446, 0.25], ["P", "8c", 0.2332, 0.3778, 0.7899], ["O", "8c", 0.015, 0.1295, 0.5085], ["O", "8c", 0.0242, 0.3713, 0.1098], ["O", "8c", 0.1173, 0.4559, 0.7112], ["O", "8c", 0.1834, 0.2829, 0.9034], ["O", "8c", 0.1867, 0.0002, 0.3632], ["O", "8c", 0.1856, 0.1795, 0.1706]], "relaxed_in": "r²SCAN", "starting_structure": "a measured one from the Crystallography Open Database"}, "values": {"band_gap_eV": 7.93, "gap_type": "indirect", "valence_top_at": "zone-boundary point k = (1, 0, 0)", "conduction_bottom_at": "Γ", "least_direct_gap_eV": 8.13, "least_direct_gap_at": "Γ", "band_gap_with_spin_orbit_eV": 7.93}, "ground_state": {"method": "r²SCAN", "program": "dft", "energy_above_hull_meV_per_atom": 11, "band_gap_eV": 6.72, "magnetic_order": "none"}, "notes_on_the_results": {"notes": ["Spin–orbit coupling doesn't change the gap in r²SCAN on this structure, and so is taken not to change HSE06's.", "The remaining notes are on the crystal's structure and ground state.", "The crystal lies 11 meV per atom above another structure of this formula, a measured one (COD 1007017) in space group P2_1/c."], "on_the_method": {"known_error": "In our tests on 19 crystals other than halides to which it gave over 6 eV, HSE06 missed the measured gap, mostly an edge of absorption, by 0.65 eV on average, and was usually too narrow."}}, "run_times": {"this_property": ["HSE06 single point with band energies (36 atoms, 16 k-points, bands at 3 k-points): 48 s on 16 vCPUs (AMD EPYC).", "r²SCAN+SOC single point with band energies (36 atoms, 32 k-points, with a search for the band edges over many further k-points): 1.8 min on 16 vCPUs (AMD EPYC).", "Together these used 41 vCPU-minutes.", "Of these, the runs added for a study of the band edges with spin–orbit coupling (methods run: r²SCAN+SOC) used 28 vCPU-minutes.", "A calculation may also rest on runs that weren't added for it."]}}